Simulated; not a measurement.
{"formula": "HoCo6Ge6", "space_group": "P6/mmm", "property": "orbital make-up of the electronic states", "method": {"name": "r²SCAN, with Löwdin's projections of the states", "program": "our DFT code", "known_error": "In our tests on 61 crystals, our DFT code and VASP agreed within 0.05 eV on a centre and 1 point on a share nine times in ten, but another choice of orbitals often changes a share by 10 to 60% of itself, and typically moves a centre by 0.1 eV, or by 0.3 for an early metal's d and 0.7 for a metal's p."}, "notes": ["Our DFT code projects the states on free atoms' orbitals, made orthogonal by Löwdin's method, and our own script averages over energy, so counts and shares are approximate.", "A shell's centre is the mean energy of the middle 80% of its filled states, over all its element's atoms, and its marks are the means around their 10% and 90% points. Its count includes its share of the bonds, so a formally empty shell has one too.", "Energies are from the Fermi level, and states are counted down to −12 eV, or −17 for Ho 5d, Ge 4s and Ge 4p. A shell may have gaps between its marks, so its centre is a mean and needn't be a level. Weight in a distant band can pull a mark far out, and the centre too.", "Densities of states are of both spins, and are converged to about 5%, except beside narrow peaks and in dips. Those at the Fermi level are averaged over about 0.1 eV, so beside a steep edge they take in its tail.", "The rest of the states lies in shells that aren't named, such as most elements' outer s, or in no orbital, as between the atoms. Most metals' empty p shells aren't projected on, so their neighbours' counts and shares take in part of that weight.", "The d shell of Ho is wide enough to take in part of the neighbours' states, so its weight in the filled states and at the Fermi level can be too high.", "The remaining notes are on the crystal's structure and ground state.", "Ho is calculated as trivalent, with its 4f electrons held in the core, so their moment and levels are left out. Its PAW file is pslibrary's, regenerated with an added f projector that was set by agreement with VASP.", "r²SCAN puts the magnetic metals Cr, Fe and Co too low in energy beside many of their compounds, so one that has been made can seem unstable, most of all where that element is among its competing phases.", "r²SCAN can give a metal moments that are too large, or that the real one lacks, and can choose the wrong order."], "structure": {"cell": {"a": 5.061, "c": 7.773}, "sites": [["Ho", "1a", 0, 0, 0], ["Co", "6i", 0.5, 0, 0.2509], ["Ge", "2c", "1/3", "2/3", 0], ["Ge", "2d", "1/3", "2/3", 0.5], ["Ge", "2e", 0, 0, 0.3451]], "relaxed_in": "r²SCAN", "starting_structure": "a calculated one from the Materials Project"}, "values": {"filled_shells": {"Ho 5d": {"electrons_per_atom": 2.6, "centre_eV": -3.97, "lower_mark_eV": -9.5, "upper_mark_eV": -1.2}, "Co 3d": {"electrons_per_atom": 8.0, "centre_eV": -1.94, "lower_mark_eV": -4.0, "upper_mark_eV": -0.6}, "Ge 4s": {"electrons_per_atom": 1.4, "centre_eV": -9.34, "lower_mark_eV": -12.1, "upper_mark_eV": -4.6}, "Ge 4p": {"electrons_per_atom": 2.9, "centre_eV": -4.19, "lower_mark_eV": -8.4, "upper_mark_eV": -1.6}}, "states_at_the_fermi_level_per_eV_per_atom": 0.23, "mean_states_per_eV_per_atom_in_ranges_from_the_fermi_level": {"−1.5 to 0 eV": 1.16, "−0.3 to 0 eV": 0.36, "0 to 0.3 eV": 0.35, "0 to 1.5 eV": 0.54}, "shares_at_the_fermi_level_percent": {"Co 3d": 71, "Ge 4p": 19, "Ho 5d": 5, "Ge 4s": 2, "the rest": 3}, "states_at_the_fermi_level_per_eV_per_atom_of_its_element": {"Ho 5d": 0.16, "Co 3d": 0.36, "Ge 4s": 0.009, "Ge 4p": 0.094}}, "ground_state": {"method": "r²SCAN", "program": "our DFT code", "energy_above_hull_meV_per_atom": 73, "magnetic_order_without_4f_moments": "antiferromagnetic"}, "notes_on_the_results": {"notes": ["Within 1.5 eV of the Fermi level the density of states, per eV and atom and averaged over about 0.1 eV, is highest (1.86) at −0.90 eV. It stays above half of that from −1.43 to −0.38 eV. Within 1.5 eV of the Fermi level it is lowest (0.23) at the Fermi level."]}, "run_times": {"this_property": ["Our DFT code, r²SCAN single point with density of states, 2 runs (13 atoms, 320 k-points, 2,025-point k-mesh for the density of states, spin-polarised): 3.2 to 4.5 min each on 16 vCPUs (AMD EPYC)."]}}